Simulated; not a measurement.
{"material": "monolayer ZrNCl on Pt(111)", "family": "contacts to monolayer semiconductors", "design": {"channel": "ZrNCl", "contact": "Pt", "face": null}, "system": "monolayer ZrNCl on Pt(111)", "channel": "ZrNCl", "contact": "Pt", "contact_structure": "fcc", "contact_face": "(111)", "method": "One unstrained sheet on a slab of the contact, relaxed in r²SCAN+rVV10 by our DFT code, with 0.1 eV of Gaussian smearing, from a structure that the learned potential PET-MAD had chosen and relaxed. The free sheet's HSE06 band edges, with spin–orbit shifts from r²SCAN in VASP, are placed by the electrostatic potential at the sheet's innermost atoms. The values are the cells' weighted mean.", "check_against_measurements": {"summary": "Against published spectra of 18 monolayers on clean conductors (such as those of Bruix et al.), hole barriers were 0.20 eV off (root mean square, and 0.64 at worst), and the change from one channel to another 0.13 eV off, while three monolayer transistors' electron barriers (Xing et al. and Liu et al.) were 0.16 to 0.63 eV under the calculated ones. The change from one contact to another is much less sure: in those spectra it was 0.23 eV off, no better than predicting no change (0.20), and in devices, mostly of thicker flakes that were calculated as one sheet, it was 0.34 eV off against 0.42, a gain that rests on one laboratory's series, with only 5 of 14 large calculated changes measured at half their size or more. One more measured contact gave no result, as its relaxation didn't settle. A later comparison, with one spectrum each of MoSSe, WSSe, PtTe₂, phosphorene, arsenene and PbI₂ (such as that of Sakano et al.), was worse: their hole barriers were 0.38 eV off (0.73 for phosphorene), and a change of channel 0.41 eV, against 0.73 for predicting none. Beyond those, only the dichalcogenides of Mo and W, PtSe₂, InSe and GaSe were compared. The other properties, the metallic compounds and most of the other contacts weren't.", "properties": {"electron barrier": {"bar": "missed, with an error of 0.23 eV in a change of contact in spectra, against 0.20 for predicting no change, though it met the bar in devices and, over all the spectra, for a change of channel", "least_change_taken_as_resolved": "0.45 eV"}, "hole barrier": {"bar": "missed, with an error of 0.23 eV in a change of contact in spectra, against 0.20 for predicting no change, though it met the bar in devices and, over all the spectra, for a change of channel", "least_change_taken_as_resolved": "0.45 eV"}}, "failed": {"a barrier's change between two contacts, against spectra": "an error in a change of 0.23 eV, against a bar of 0.40 and 0.20 for predicting no change, though it beat that against devices"}}, "limits": "This is an ideal, clean and static contact to an undoped sheet, unlike a metal that is evaporated straight onto one. The free sheet's edges are moved rigidly, which leaves out the contact's screening of the gap and the mixing of their states. Barriers read from transistors can be far lower. Only pure Fe, Co and Ni have spin, and no charge density wave is looked for, though a contact's free top layer can relax into one. The sheet can shift one thin slab's work function by up to about 0.3 eV.", "definitions": "The electron barrier is the sheet's conduction edge less the Fermi level, and the hole barrier the Fermi level less its valence edge. The spacing is between the two facing planes of atoms. The work of separation parts the two without letting either relax.", "free_sheet": {"structure": "β", "lattice_A": [3.604, 3.604], "ionisation_energy_eV": 7.379, "electron_affinity_eV": 4.498}, "values": {"electron_barrier_eV": 0.667, "hole_barrier_eV": 2.214, "work_function_of_slab_underside_eV": 5.844, "vacuum_level_change_on_adding_sheet_eV": -0.661, "rigid_work_of_separation_J_per_m2": 0.422, "spacing_between_outer_planes_A": 3.162}, "cells": [{"contact_thickness": "4 planes", "contact_strains": [-0.0083, -0.0083], "area_A2": 78.73, "weight": 0.5, "values": {"electron_barrier_eV": 0.66, "hole_barrier_eV": 2.222, "work_function_of_slab_underside_eV": 5.838, "vacuum_level_change_on_adding_sheet_eV": -0.662, "rigid_work_of_separation_J_per_m2": 0.422, "spacing_between_outer_planes_A": 3.164}, "largest_force_eV_per_A": 0.006, "structure_from_learned_potential": {"cell_A": [[-1.802, 9.363, 0.0], [-7.207, -6.242, 0.0], [0.0, 0.0, 30.375]], "symbols": ["Zr", "Zr", "N", "N", "Cl", "Cl", "Zr", "Zr", "N", "N", "Cl", "Cl", "Zr", "Zr", "N", "N", "Cl", "Cl", "Zr", "Zr", "N", "N", "Cl", "Cl", "Zr", "Zr", "N", "N", "Cl", "Cl", "Zr", "Zr", "N", "N", "Cl", "Cl", "Zr", "Zr", "N", "N", "Cl", "Cl", "Pt", "Pt", "Pt", "Pt", "Pt", "Pt", "Pt", "Pt", "Pt", "Pt", "Pt", "Pt", "Pt", "Pt", "Pt", "Pt", "Pt", "Pt", "Pt", "Pt", "Pt", "Pt", "Pt", "Pt", "Pt", "Pt", "Pt", "Pt", "Pt", "Pt", "Pt", "Pt", "Pt", "Pt", "Pt", "Pt", "Pt", "Pt", "Pt", "Pt", "Pt", "Pt", "Pt", "Pt", "Pt", "Pt", "Pt", "Pt"], "positions_A": [[-6.35, -3.631, 21.571], [-4.55, -2.589, 18.954], [-6.35, -3.632, 19.393], [-4.549, -2.591, 21.115], [-6.353, -1.552, 23.374], [-6.348, -1.549, 17.119], [-8.152, -0.51, 21.571], [-6.352, 0.529, 18.952], [-8.152, -0.512, 19.392], [-6.35, 0.528, 21.116], [-8.155, 1.57, 23.374], [-8.151, 1.57, 17.119], [-4.548, -0.509, 21.571], [-2.747, 0.53, 18.952], [-4.548, -0.509, 19.393], [-2.746, 0.529, 21.116], [-4.551, 1.57, 23.375], [-4.549, 1.57, 17.107], [-6.349, 2.61, 21.571], [-4.55, 3.651, 18.952], [-6.348, 2.608, 19.392], [-4.548, 3.65, 21.116], [-6.353, 4.691, 23.374], [-6.351, 4.688, 17.12], [-0.943, -0.51, 21.571], [0.858, 0.529, 18.954], [-0.943, -0.511, 19.393], [0.859, 0.529, 21.116], [-0.946, 1.569, 23.374], [-0.95, 1.573, 17.119], [-2.747, 2.611, 21.571], [-0.947, 3.649, 18.954], [-2.748, 2.609, 19.393], [-0.945, 3.649, 21.116], [-2.749, 4.691, 23.374], [-2.751, 4.69, 17.119], [-4.548, 5.732, 21.571], [-2.748, 6.772, 18.954], [-4.549, 5.732, 19.393], [-2.746, 6.771, 21.115], [-4.551, 7.811, 23.374], [-4.549, 7.816, 17.119], [0.006, 0.01, 13.957], [-0.891, 4.693, 13.957], [-1.79, 2.095, 13.953], [-2.69, -0.514, 13.953], [-3.595, -3.114, 13.957], [-2.695, 6.771, 13.957], [-3.595, 4.176, 13.952], [-4.496, 1.57, 13.959], [-5.395, -1.036, 13.952], [-6.298, -3.631, 13.958], [-6.304, 3.651, 13.952], [-7.203, 1.047, 13.952], [-7.508, 2.601, 11.628], [-6.607, -2.081, 11.628], [-7.508, -4.681, 11.628], [-1.201, -1.04, 11.628], [-3.904, 5.722, 11.628], [-8.408, 0.0, 11.628], [-2.102, 3.641, 11.628], [-3.003, 1.04, 11.628], [-3.904, -1.56, 11.628], [-4.805, -4.161, 11.628], [-4.805, 3.121, 11.628], [-5.706, 0.52, 11.628], [-6.006, 2.081, 9.335], [-5.105, -2.601, 9.335], [-7.808, 4.161, 9.335], [-1.502, 7.802, 9.335], [-2.402, 5.201, 9.335], [-6.907, -0.52, 9.335], [-0.601, 3.121, 9.335], [-1.502, 0.52, 9.335], [-2.402, -2.081, 9.335], [-5.105, 4.681, 9.335], [-3.303, 2.601, 9.335], [-4.204, 0.0, 9.335], [-4.505, 1.56, 7.0], [-5.406, 6.242, 7.0], [-6.306, 3.641, 7.0], [-7.207, 1.04, 7.0], [-0.901, 4.681, 7.0], [-5.406, -1.04, 7.0], [-6.306, -3.641, 7.0], [0.0, 0.0, 7.0], [-2.703, 6.762, 7.0], [-3.604, 4.161, 7.0], [-1.802, 2.081, 7.0], [-2.703, -0.52, 7.0]]}, "structure_after_dft": {"cell_A": [[-1.802, 9.363, 0.0], [-7.207, -6.242, 0.0], [0.0, 0.0, 30.375]], "symbols": ["Zr", "Zr", "N", "N", "Cl", "Cl", "Zr", "Zr", "N", "N", "Cl", "Cl", "Zr", "Zr", "N", "N", "Cl", "Cl", "Zr", "Zr", "N", "N", "Cl", "Cl", "Zr", "Zr", "N", "N", "Cl", "Cl", "Zr", "Zr", "N", "N", "Cl", "Cl", "Zr", "Zr", "N", "N", "Cl", "Cl", "Pt", "Pt", "Pt", "Pt", "Pt", "Pt", "Pt", "Pt", "Pt", "Pt", "Pt", "Pt", "Pt", "Pt", "Pt", "Pt", "Pt", "Pt", "Pt", "Pt", "Pt", "Pt", "Pt", "Pt", "Pt", "Pt", "Pt", "Pt", "Pt", "Pt", "Pt", "Pt", "Pt", "Pt", "Pt", "Pt", "Pt", "Pt", "Pt", "Pt", "Pt", "Pt", "Pt", "Pt", "Pt", "Pt", "Pt", "Pt"], "positions_A": [[-6.351, -3.632, 21.536], [-4.549, -2.59, 18.915], [-6.351, -3.632, 19.367], [-4.549, -2.59, 21.082], [-6.351, -1.551, 23.339], [-6.346, -1.549, 17.112], [-8.153, -0.511, 21.536], [-6.351, 0.529, 18.915], [-8.153, -0.512, 19.367], [-6.351, 0.529, 21.082], [-8.152, 1.57, 23.339], [-8.149, 1.567, 17.112], [-4.549, -0.51, 21.536], [-2.746, 0.53, 18.915], [-4.548, -0.509, 19.368], [-2.746, 0.529, 21.082], [-4.549, 1.57, 23.339], [-4.548, 1.57, 17.101], [-6.35, 2.61, 21.536], [-4.549, 3.651, 18.915], [-6.349, 2.609, 19.368], [-4.549, 3.652, 21.082], [-6.351, 4.691, 23.339], [-6.351, 4.686, 17.112], [-0.944, -0.51, 21.536], [0.858, 0.529, 18.915], [-0.944, -0.51, 19.367], [0.858, 0.53, 21.082], [-0.945, 1.57, 23.339], [-0.949, 1.573, 17.111], [-2.748, 2.61, 21.536], [-0.946, 3.649, 18.915], [-2.749, 2.61, 19.368], [-0.946, 3.649, 21.082], [-2.747, 4.691, 23.339], [-2.752, 4.689, 17.112], [-4.549, 5.732, 21.536], [-2.747, 6.772, 18.915], [-4.55, 5.732, 19.367], [-2.747, 6.771, 21.082], [-4.549, 7.812, 23.339], [-4.548, 7.816, 17.112], [-0.002, -0.001, 13.943], [-0.901, 4.683, 13.943], [-1.801, 2.082, 13.948], [-2.702, -0.522, 13.948], [-3.603, -3.122, 13.943], [-2.703, 6.762, 13.942], [-3.604, 4.163, 13.948], [-4.505, 1.56, 13.956], [-5.405, -1.042, 13.947], [-6.307, -3.641, 13.942], [-6.309, 3.641, 13.948], [-7.209, 1.04, 13.947], [-7.508, 2.601, 11.634], [-6.607, -2.081, 11.634], [-7.508, -4.681, 11.634], [-1.201, -1.04, 11.634], [-3.904, 5.722, 11.634], [-8.408, 0.0, 11.634], [-2.102, 3.641, 11.634], [-3.003, 1.04, 11.634], [-3.904, -1.56, 11.634], [-4.805, -4.161, 11.634], [-4.805, 3.121, 11.634], [-5.706, 0.52, 11.634], [-6.006, 2.081, 9.357], [-5.105, -2.601, 9.357], [-7.808, 4.161, 9.357], [-1.502, 7.802, 9.357], [-2.402, 5.201, 9.357], [-6.907, -0.52, 9.357], [-0.601, 3.121, 9.357], [-1.502, 0.52, 9.357], [-2.402, -2.081, 9.357], [-5.105, 4.681, 9.357], [-3.303, 2.601, 9.357], [-4.204, 0.0, 9.357], [-4.505, 1.56, 7.049], [-5.406, 6.242, 7.049], [-6.306, 3.641, 7.049], [-7.207, 1.04, 7.049], [-0.901, 4.681, 7.049], [-5.406, -1.04, 7.049], [-6.306, -3.641, 7.049], [0.0, 0.0, 7.049], [-2.703, 6.762, 7.049], [-3.604, 4.161, 7.049], [-1.802, 2.081, 7.049], [-2.703, -0.52, 7.049]]}}, {"contact_thickness": "5 planes", "contact_strains": [-0.0083, -0.0083], "area_A2": 78.73, "weight": 0.5, "values": {"electron_barrier_eV": 0.674, "hole_barrier_eV": 2.207, "work_function_of_slab_underside_eV": 5.851, "vacuum_level_change_on_adding_sheet_eV": -0.66, "rigid_work_of_separation_J_per_m2": 0.422, "spacing_between_outer_planes_A": 3.16}, "largest_force_eV_per_A": 0.009, "structure_from_learned_potential": {"cell_A": [[-1.802, 9.363, 0.0], [-7.207, -6.242, 0.0], [0.0, 0.0, 32.702]], "symbols": ["Zr", "Zr", "N", "N", "Cl", "Cl", "Zr", "Zr", "N", "N", "Cl", "Cl", "Zr", "Zr", "N", "N", "Cl", "Cl", "Zr", "Zr", "N", "N", "Cl", "Cl", "Zr", "Zr", "N", "N", "Cl", "Cl", "Zr", "Zr", "N", "N", "Cl", "Cl", "Zr", "Zr", "N", "N", "Cl", "Cl", "Pt", "Pt", "Pt", "Pt", "Pt", "Pt", "Pt", "Pt", "Pt", "Pt", "Pt", "Pt", "Pt", "Pt", "Pt", "Pt", "Pt", "Pt", "Pt", "Pt", "Pt", "Pt", "Pt", "Pt", "Pt", "Pt", "Pt", "Pt", "Pt", "Pt", "Pt", "Pt", "Pt", "Pt", "Pt", "Pt", "Pt", "Pt", "Pt", "Pt", "Pt", "Pt", "Pt", "Pt", "Pt", "Pt", "Pt", "Pt", "Pt", "Pt", "Pt", "Pt", "Pt", "Pt", "Pt", "Pt", "Pt", "Pt", "Pt", "Pt"], "positions_A": [[-6.349, -3.631, 23.898], [-4.55, -2.59, 21.281], [-6.35, -3.632, 21.72], [-4.548, -2.591, 23.442], [-6.353, -1.552, 25.702], [-6.348, -1.548, 19.446], [-8.151, -0.51, 23.898], [-6.351, 0.529, 21.279], [-8.152, -0.512, 21.72], [-6.35, 0.528, 23.443], [-8.154, 1.569, 25.701], [-8.151, 1.57, 19.446], [-4.547, -0.509, 23.898], [-2.746, 0.53, 21.279], [-4.547, -0.509, 21.72], [-2.745, 0.529, 23.443], [-4.55, 1.57, 25.702], [-4.548, 1.57, 19.435], [-6.348, 2.61, 23.898], [-4.55, 3.651, 21.279], [-6.348, 2.608, 21.72], [-4.548, 3.651, 23.443], [-6.352, 4.691, 25.702], [-6.35, 4.688, 19.447], [-0.943, -0.51, 23.898], [0.859, 0.53, 21.281], [-0.943, -0.511, 21.72], [0.859, 0.529, 23.443], [-0.946, 1.569, 25.702], [-0.95, 1.573, 19.446], [-2.746, 2.611, 23.898], [-0.946, 3.649, 21.281], [-2.748, 2.609, 21.72], [-0.945, 3.649, 23.443], [-2.749, 4.69, 25.701], [-2.75, 4.69, 19.446], [-4.547, 5.732, 23.898], [-2.747, 6.772, 21.281], [-4.549, 5.732, 21.72], [-2.746, 6.771, 23.442], [-4.55, 7.811, 25.701], [-4.549, 7.816, 19.446], [0.005, 0.01, 16.281], [-0.893, 4.693, 16.281], [-1.791, 2.095, 16.276], [-2.692, -0.514, 16.276], [-3.596, -3.114, 16.281], [-2.696, 6.772, 16.281], [-3.596, 4.176, 16.276], [-4.497, 1.57, 16.281], [-5.397, -1.036, 16.276], [-6.3, -3.631, 16.282], [-6.305, 3.652, 16.276], [-7.204, 1.048, 16.276], [-7.508, 2.601, 13.945], [-6.607, -2.081, 13.945], [-7.508, -4.681, 13.945], [-1.201, -1.04, 13.945], [-3.904, 5.722, 13.945], [-8.408, 0.0, 13.945], [-2.102, 3.641, 13.945], [-3.003, 1.04, 13.945], [-3.904, -1.56, 13.945], [-4.805, -4.161, 13.945], [-4.805, 3.121, 13.945], [-5.706, 0.52, 13.945], [-6.006, 2.081, 11.647], [-5.105, -2.601, 11.647], [-7.808, 4.161, 11.647], [-1.502, 7.802, 11.647], [-2.402, 5.201, 11.647], [-6.907, -0.52, 11.647], [-0.601, 3.121, 11.647], [-1.502, 0.52, 11.647], [-2.402, -2.081, 11.647], [-5.105, 4.681, 11.647], [-3.303, 2.601, 11.647], [-4.204, 0.0, 11.647], [-4.505, 1.56, 9.343], [-5.406, 6.242, 9.343], [-6.306, 3.641, 9.343], [-7.207, 1.04, 9.343], [-0.901, 4.681, 9.343], [-5.406, -1.04, 9.343], [-6.306, -3.641, 9.343], [0.0, 0.0, 9.343], [-2.703, 6.762, 9.343], [-3.604, 4.161, 9.343], [-1.802, 2.081, 9.343], [-2.703, -0.52, 9.343], [-3.003, 1.04, 7.0], [-3.904, 5.722, 7.0], [-4.805, 3.121, 7.0], [-5.706, 0.52, 7.0], [-6.607, -2.081, 7.0], [-3.904, -1.56, 7.0], [-6.607, 5.201, 7.0], [-7.508, 2.601, 7.0], [-8.408, 0.0, 7.0], [-2.102, 3.641, 7.0], [-7.508, -4.681, 7.0], [-3.003, 8.322, 7.0]]}, "structure_after_dft": {"cell_A": [[-1.802, 9.363, 0.0], [-7.207, -6.242, 0.0], [0.0, 0.0, 32.702]], "symbols": ["Zr", "Zr", "N", "N", "Cl", "Cl", "Zr", "Zr", "N", "N", "Cl", "Cl", "Zr", "Zr", "N", "N", "Cl", "Cl", "Zr", "Zr", "N", "N", "Cl", "Cl", "Zr", "Zr", "N", "N", "Cl", "Cl", "Zr", "Zr", "N", "N", "Cl", "Cl", "Zr", "Zr", "N", "N", "Cl", "Cl", "Pt", "Pt", "Pt", "Pt", "Pt", "Pt", "Pt", "Pt", "Pt", "Pt", "Pt", "Pt", "Pt", "Pt", "Pt", "Pt", "Pt", "Pt", "Pt", "Pt", "Pt", "Pt", "Pt", "Pt", "Pt", "Pt", "Pt", "Pt", "Pt", "Pt", "Pt", "Pt", "Pt", "Pt", "Pt", "Pt", "Pt", "Pt", "Pt", "Pt", "Pt", "Pt", "Pt", "Pt", "Pt", "Pt", "Pt", "Pt", "Pt", "Pt", "Pt", "Pt", "Pt", "Pt", "Pt", "Pt", "Pt", "Pt", "Pt", "Pt"], "positions_A": [[-6.35, -3.632, 23.85], [-4.549, -2.59, 21.229], [-6.35, -3.632, 21.681], [-4.549, -2.59, 23.396], [-6.351, -1.551, 25.654], [-6.346, -1.549, 19.426], [-8.152, -0.511, 23.85], [-6.351, 0.529, 21.229], [-8.153, -0.512, 21.682], [-6.351, 0.529, 23.396], [-8.152, 1.57, 25.654], [-8.148, 1.567, 19.426], [-4.548, -0.51, 23.85], [-2.746, 0.53, 21.229], [-4.548, -0.509, 21.682], [-2.746, 0.529, 23.396], [-4.548, 1.57, 25.654], [-4.548, 1.57, 19.415], [-6.35, 2.61, 23.85], [-4.549, 3.652, 21.229], [-6.348, 2.609, 21.682], [-4.548, 3.652, 23.396], [-6.35, 4.692, 25.654], [-6.35, 4.686, 19.426], [-0.944, -0.51, 23.85], [0.859, 0.529, 21.229], [-0.943, -0.51, 21.682], [0.858, 0.53, 23.396], [-0.944, 1.57, 25.654], [-0.949, 1.573, 19.425], [-2.747, 2.61, 23.85], [-0.946, 3.649, 21.229], [-2.748, 2.61, 21.682], [-0.945, 3.649, 23.396], [-2.746, 4.691, 25.654], [-2.751, 4.689, 19.426], [-4.549, 5.732, 23.85], [-2.746, 6.772, 21.23], [-4.549, 5.732, 21.682], [-2.746, 6.772, 23.396], [-4.548, 7.812, 25.654], [-4.547, 7.817, 19.426], [-0.001, -0.0, 16.26], [-0.9, 4.683, 16.26], [-1.801, 2.083, 16.266], [-2.7, -0.52, 16.266], [-3.603, -3.122, 16.26], [-2.702, 6.762, 16.259], [-3.604, 4.163, 16.266], [-4.504, 1.56, 16.275], [-5.403, -1.042, 16.265], [-6.306, -3.641, 16.259], [-6.309, 3.64, 16.265], [-7.208, 1.039, 16.265], [-7.508, 2.601, 13.945], [-6.607, -2.081, 13.945], [-7.508, -4.681, 13.945], [-1.201, -1.04, 13.945], [-3.904, 5.722, 13.945], [-8.408, 0.0, 13.945], [-2.102, 3.641, 13.945], [-3.003, 1.04, 13.945], [-3.904, -1.56, 13.945], [-4.805, -4.161, 13.945], [-4.805, 3.121, 13.945], [-5.706, 0.52, 13.945], [-6.006, 2.081, 11.666], [-5.105, -2.601, 11.666], [-7.808, 4.161, 11.666], [-1.502, 7.802, 11.666], [-2.402, 5.201, 11.666], [-6.907, -0.52, 11.666], [-0.601, 3.121, 11.666], [-1.502, 0.52, 11.666], [-2.402, -2.081, 11.666], [-5.105, 4.681, 11.666], [-3.303, 2.601, 11.666], [-4.204, 0.0, 11.666], [-4.505, 1.56, 9.386], [-5.406, 6.242, 9.386], [-6.306, 3.641, 9.386], [-7.207, 1.04, 9.386], [-0.901, 4.681, 9.386], [-5.406, -1.04, 9.386], [-6.306, -3.641, 9.386], [0.0, 0.0, 9.386], [-2.703, 6.762, 9.386], [-3.604, 4.161, 9.386], [-1.802, 2.081, 9.386], [-2.703, -0.52, 9.386], [-3.003, 1.04, 7.071], [-3.904, 5.722, 7.071], [-4.805, 3.121, 7.071], [-5.706, 0.52, 7.071], [-6.607, -2.081, 7.071], [-3.904, -1.56, 7.071], [-6.607, 5.201, 7.071], [-7.508, 2.601, 7.071], [-8.408, 0.0, 7.071], [-2.102, 3.641, 7.071], [-7.508, -4.681, 7.071], [-3.003, 8.322, 7.071]]}}], "run_times": ["starting structure from the learned potential PET-MAD, 2 runs (90 to 102 atoms): 46 to 53 s each on 16 vCPUs (AMD EPYC).", "r²SCAN+rVV10 relaxation in our DFT code (90 atoms): 686 s on 16 vCPUs (AMD EPYC).", "r²SCAN+rVV10 single point in our DFT code, 2 runs (90 to 102 atoms): 170 to 243 s each on 60 vCPUs (AMD EPYC).", "r²SCAN+rVV10 single points on the whole and its two parts in our DFT code (90 atoms): 173 s on 16 vCPUs (AMD EPYC).", "r²SCAN+rVV10 relaxation in our DFT code (102 atoms): 317 s on 60 vCPUs (AMD EPYC).", "r²SCAN+rVV10 single points on the whole and its two parts in our DFT code (102 atoms): 120 s on 60 vCPUs (Intel Xeon)."]}